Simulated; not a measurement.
{"formula": "Tl3Er2YSe6", "space_group": "C2/m", "property": "refractive index and optical absorption", "method": {"name": "r²SCAN+rVV10 by independent particles, moved to HSE06's gap, without excitons, local fields, phonons or spin–orbit coupling", "program": "our DFT code", "known_error": "We have no test with 4f electrons held in the core, and in our tests on 54 other crystals with direct gaps over 1.2 eV, it missed the refractive index measured below the gap by 3% on average."}, "notes": ["If p, d or f levels of Tl form a band edge, spin–orbit coupling mixes them, which can brighten a weak or forbidden transition, though not one that parity forbids. The 4f electrons of Er are held in the core, so every transition from or to them is missing, and the real crystal can absorb light below these onsets.", "The onsets share the error of HSE06's gap. In our tests on six semiconductors with 4f electrons in the core, HSE06's gap was narrower than the measured one, mostly an edge of absorption, by 0.35 eV on average and by up to 0.6.", "Coordinates of k are in the reciprocal axes of the conventional cell.", "The remaining notes are on the crystal's structure and ground state.", "Er is calculated as trivalent, with its 4f electrons held in the core, so their moment and levels are left out. Its PAW file is pslibrary's, regenerated with an added f projector that was set by agreement with VASP.", "The gap in r²SCAN+rVV10 is typically 20 to 30% too narrow, by our tests.", "With spin–orbit coupling a gap in r²SCAN+rVV10 is usually too narrow, so it needn't be nearer the real one than the gap without.", "The ground state's values with spin–orbit coupling are our DFT code's without it, plus the changes that VASP finds in r²SCAN, since our DFT code can't add it with our PAW files that hold 4f electrons in the core."], "caution": "Some of these results are doubtful; see the notes after them.", "values": {"refractive_index_at_long_wavelengths": 2.73, "electronic_permittivity": 7.44, "refractive_index_at_589_nm": 2.97, "refractive_index_at_589_nm_by_polarisation": {"along a": 2.93, "along b": 2.93, "perpendicular to the ab plane": 3.07}, "birefringence_at_long_wavelengths": 0.108, "birefringence_at_589_nm": 0.14, "abbe_number": null, "onset_of_direct_absorption_at_1_per_μm_eV": 2.95, "onset_above_band_gap_eV": 1.29, "onset_of_direct_absorption_at_10_per_μm_eV": 3.42, "direct_absorption_at_589_nm_per_μm": 0, "efficiency_of_an_ideal_solar_cell_0.5_μm_thick_by_direct_absorption_percent": 3.0}, "structure": {"cell": {"a": 7.115, "b": 12.325, "c": 8.054, "beta": 107.13}, "sites": [["Tl", "2a", 0, 0, 0], ["Tl", "4g", 0, 0.3342, 0], ["Er", "4h", 0, 0.1668, 0.5], ["Y", "2d", 0, 0.5, 0.5], ["Se", "4i", 0.2318, 0, 0.704], ["Se", "8j", 0.2365, 0.3318, 0.7048]], "relaxed_in": "r²SCAN+rVV10", "starting_structure": "a calculated one from the Alexandria database"}, "ground_state": {"method": "r²SCAN+rVV10", "program": "our DFT code", "energy_above_hull_meV_per_atom": 0, "magnetic_order_without_4f_moments": "none"}, "notes_on_the_results": {"notes": ["Every transition is moved up by 0.29 eV, which makes the least direct gap 2.17 eV, as in HSE06. The band gap in HSE06 is 1.67 eV, and without phonons nothing is absorbed between the two.", "The transition across r²SCAN+rVV10's least direct gap, at the zone-boundary point k = (0, 0, 0.5), is weak: its Kane energy 2|p|²/m is 0.02 eV, as a mean over polarisations. The first transition at that point whose mean Kane energy is 1 eV or more lies 0.49 eV higher.", "Direct absorption that is under 1 per μm, but can still matter in a thick piece, begins at the least direct gap of 2.17 eV.", "The polarisations' onsets lie close together: their spread, from where one reaches 1 per μm to where all do, is 0.06 eV.", "Up to 9 eV, the mean ε₂, smoothed by 0.1 eV, has peaks of 15 at 4.0 eV, 16 at 4.5 eV and 3.5 at 8.0 eV.", "The mean index rises by 0.2272 from 656 to 486 nm, for an Abbe number of 8.7, which doesn't count, since the crystal absorbs at or near those wavelengths.", "Sunlight (AM1.5G) offers 23.5 mA/cm² above the band gap of 1.67 eV, of which a film 500 nm thick on a mirror, with no reflection at its front, absorbs 2.5 by direct transitions. With only the radiative loss of a perfect absorber with that gap, a film's efficiency would be 3.0%. With so indirect a gap a real film also absorbs with a phonon's help, as silicon does, and could be far more efficient.", "Spin–orbit coupling, which is left out, narrows the least direct gap by an estimated 0.22 eV, and may move the onsets by as much. The absorption at 589 nm could then be much stronger.", "The remaining notes are on the crystal's structure and ground state.", "The ground state's band edges weren't searched for again with spin–orbit coupling, so its gap with that may be too wide."]}, "run_times": {"this_property": ["Our DFT code, HSE06 single point with band energies (12 atoms, 48 k-points, bands at 5 k-points): 4.7 min on 16 vCPUs (Intel Xeon).", "Our DFT code, r²SCAN+rVV10 single point with independent-particle optics (12 atoms, 48 k-points, 160 bands, k·p interpolation between the k-points): 3.4 min on 4 vCPUs (Intel Xeon).", "Our DFT code, r²SCAN+rVV10 single point with independent-particle optics (12 atoms, 48 k-points, 1 k-point for the optics, 38 empty bands): 65 s on 4 vCPUs (Intel Xeon).", "Together these used 93 vCPU-minutes."]}}